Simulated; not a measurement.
{"material": "amorphous SiO₂/largely crystalline HfO₂ with an oxide layer of 50% Cs and 50% Gd", "family": "dipole layers between amorphous silica and largely crystalline hafnia", "design": {"dopant": "Gd", "codopant": "Cs", "share": 50}, "added_cations_1e14_per_cm2": {"Cs": 3.63, "Gd": 3.63}, "method": "Learned potentials made this structure. NEP89 quenched the two films, and PET-MAD relaxed them, and then, with every mass set to 25 u, melted the middle of the stack at 5000 K, held it at 3200 K for 4.5 ps, cooled it to 1400 K in 9 ps and then to 100 K, and relaxed it. r²SCAN in VASP at 420 eV (PAW, Γ point, dipole correction) then relaxed it for up to 12 steps, towards 0.12 eV/Å. Atoms tagged 0 stayed where the potentials put them, and those tagged 2 moved as one body. A threshold shift is the vacuum step of a blank, which is the same stack with a layer of HfO₂, less this stack's. The learned potential is poor for open 4f shells, so it melted Y in place of Gd, and only the DFT relaxation tells the two apart. There Gd is trivalent, with its 4f electrons held in the core, so their levels are left out of the gap. Our DFT code has no PAW file of Eu, Gd or Yb with 4f in the core, so VASP calculated these cells. The undoped ones are our DFT code's.", "check_against_measurements": "This method missed its check: for six elements, differences between mean shifts were 0.32 V off, where 0.25 was allowed and predicting no change gives 0.44. That supports a large change's direction, and not its size. The other quantities are unchecked. No measured shift was compared for Cs. Measured with Gd alone, in other stacks: about −0.35 V from a cap of unknown dose, though +0.11 V without the gate's silicon overlayer (Caraveo-Frescas et al., Applied Physics Letters, 2012).", "limits": "There is no silicon channel, gate metal or fixed charge, and the layer was put at the interface by hand. The potentials have no explicit long-range electrostatics. PET-MAD's energies favour large dipoles more than r²SCAN's do, so it probably exaggerates differences between layers. The slab's free faces can set its gap. The melt's height is fixed by an assumed volume for each oxide, which the added thickness mostly repeats.", "note": "This is one small glass. Its step scatters from glass to glass by 0.6 to 1.2 V, depending on the layer, so only the mean of many is a prediction. A state's shares are of its weight inside VASP's PAW spheres, and another division would give other shares.", "zero_of_the_shifts": "The blank only adds HfO₂ to HfO₂, which should shift nothing, yet its vacuum step lies 0.26 ± 0.05 V from that of the stack with no layer, for an unknown cause. So the zero of these shifts is unsure by about that much, and those from the blank were mostly more negative than the measured ones.", "threshold_shift_of_all_cells_V": {"mean": -1.103, "standard_error": 0.09, "cells": 126, "mean_from_the_stack_with_no_layer": -0.842}, "r2SCAN": {"vacuum_step_hafnia_less_silica_eV": 0.123, "slab_gap_eV": 3.624, "highest_filled_state_shares": {"O": 0.87, "Si": 0.0, "Hf": 0.09, "Cs": 0.02, "Gd": 0.02}, "lowest_empty_state_shares": {"O": 0.51, "Si": 0.35, "Hf": 0.01, "Cs": 0.04, "Gd": 0.09}, "threshold_shift_V": -1.121, "largest_force_left_eV_per_angstrom": 0.222, "dopants": {"Cs": {"effective_coordination_number": 5.65, "oxygen_bond_angstrom": 3.094, "share_of_its_oxygens_on_Si": 0.65, "share_of_its_oxygens_on_Hf": 0.43}, "Gd": {"effective_coordination_number": 5.79, "oxygen_bond_angstrom": 2.292, "share_of_its_oxygens_on_Si": 0.26, "share_of_its_oxygens_on_Hf": 0.74}}, "Si_O_Si_bridges": 44, "oxygens_on_one_Si": 8, "O_O_bonds": 0}, "structure_from_the_learned_potentials": {"cell_angstrom": [10.5, 10.5, 30.0], "elements": "O O Si Si Si Si O Si O O O Si O O O O O O O O Si Si Si Si O O O O O O O Si O O O O O O Si O Si O O O Si Si Si Si O O Si Si Si O O O Si O O O O O O Si Si Si O O O O O O Hf O O O Hf O Hf O O Hf Hf O Hf O O O O Hf O Hf Hf O O O O O O O O O O O O O O O O Hf O O Hf Hf O Hf O O O O Hf Hf Hf O Hf Hf Hf Hf O O O O O O Hf O O O O Hf Hf O O Hf Cs O O Cs Gd Gd O O O O Cs O O Gd Cs Gd", "tags": "0100001111100111010100100100001000100110110110111110111110110001001100001121112222212221222111221122212121111112122221121212122112112221121121211111111111111111", "positions_angstrom": [[1.488, 1.186, 6.982], [3.864, 1.463, 10.027], [5.208, 3.607, 6.326], [2.001, 6.512, 8.547], [0.108, 1.765, 7.676], [2.524, 10.424, 6.756], [7.536, 10.182, 12.627], [6.938, 8.77, 12.223], [3.291, 3.139, 11.856], [3.52, 0.297, 12.343], [5.574, 1.871, 12.192], [10.142, 4.735, 7.976], [2.964, 9.984, 8.275], [9.39, 8.256, 10.406], [4.401, 9.462, 10.273], [6.282, 4.863, 17.321], [0.076, 7.246, 5.182], [8.804, 5.608, 11.29], [6.92, 10.474, 6.194], [5.356, 8.689, 12.644], [5.449, 0.636, 6.528], [6.545, 5.991, 6.467], [4.034, 4.638, 11.73], [3.738, 6.014, 6.191], [5.057, 3.62, 7.942], [6.779, 4.131, 10.082], [7.717, 6.801, 5.711], [5.443, 2.107, 5.849], [2.614, 6.814, 5.358], [1.752, 9.341, 5.824], [2.1, 7.145, 10.006], [5.653, 4.68, 9.005], [9.348, 0.839, 7.167], [1.266, 7.563, 7.55], [6.916, 8.72, 10.608], [9.539, 5.99, 7.155], [3.376, 6.123, 7.776], [2.788, 8.302, 12.196], [8.332, 4.301, 10.429], [9.103, 8.836, 6.297], [4.036, 9.318, 11.846], [0.084, 1.702, 9.365], [10.342, 3.314, 7.196], [8.119, 7.652, 12.657], [8.779, 0.522, 13.274], [9.23, 7.217, 6.111], [4.108, 1.721, 11.633], [7.593, 3.908, 17.248], [4.475, 4.996, 10.151], [9.032, 4.412, 9.028], [9.574, 1.511, 10.662], [4.172, 0.146, 9.153], [1.984, 7.004, 11.604], [9.304, 10.142, 14.498], [8.941, 2.957, 11.111], [0.388, 7.012, 12.115], [9.303, 7.133, 11.604], [7.96, 9.428, 8.391], [10.005, 0.912, 12.149], [8.501, 0.403, 10.23], [6.523, 4.466, 5.9], [3.907, 4.44, 5.763], [3.986, 0.092, 6.008], [8.234, 9.342, 9.925], [1.427, 7.761, 5.934], [8.323, 10.082, 6.965], [5.18, 4.744, 12.838], [2.73, 5.649, 12.09], [5.176, 6.732, 6.0], [1.083, 5.178, 8.587], [6.45, 5.825, 8.118], [5.37, 0.556, 8.148], [7.586, 1.876, 20.671], [4.562, 2.749, 15.318], [7.595, 4.392, 22.996], [7.744, 0.506, 19.239], [9.513, 9.859, 19.23], [9.459, 5.8, 21.155], [7.596, 8.173, 24.374], [0.6, 6.926, 22.793], [4.096, 4.398, 23.005], [5.846, 5.508, 23.279], [4.094, 8.176, 24.38], [6.179, 8.25, 20.177], [5.846, 0.264, 23.287], [0.596, 4.397, 23.005], [9.345, 1.627, 24.767], [5.799, 0.566, 21.095], [2.345, 1.632, 24.774], [4.095, 2.928, 24.398], [5.846, 1.629, 24.765], [0.633, 7.188, 20.619], [9.376, 4.583, 19.416], [2.449, 3.083, 20.632], [2.346, 9.324, 24.811], [2.346, 4.076, 24.818], [10.204, 1.855, 16.201], [0.588, 5.803, 19.077], [9.342, 4.072, 24.816], [0.598, 9.651, 22.995], [4.088, 1.679, 22.812], [5.859, 5.772, 21.149], [2.344, 6.882, 24.758], [0.717, 8.624, 19.008], [7.594, 1.674, 22.81], [9.259, 3.083, 20.869], [9.192, 8.28, 20.46], [7.588, 3.221, 18.819], [9.059, 4.595, 17.322], [2.27, 4.574, 19.262], [3.842, 8.636, 18.823], [4.084, 6.927, 22.794], [7.595, 7.066, 20.759], [0.598, 8.174, 24.379], [5.848, 9.32, 24.806], [2.346, 0.27, 23.292], [7.596, 9.647, 22.988], [5.853, 0.544, 16.973], [7.657, 5.763, 19.296], [4.094, 9.651, 22.995], [2.353, 9.74, 19.518], [0.595, 2.927, 24.399], [4.194, 1.95, 20.655], [9.347, 6.877, 24.747], [0.578, 1.941, 20.751], [9.346, 5.508, 23.279], [2.345, 5.514, 23.283], [5.829, 4.585, 19.367], [2.263, 8.403, 20.999], [5.849, 4.074, 24.817], [4.565, 3.034, 18.755], [2.283, 0.586, 21.164], [5.844, 6.88, 24.745], [0.597, 1.679, 22.812], [7.596, 2.925, 24.395], [2.217, 5.787, 21.068], [9.501, 0.54, 21.124], [9.344, 9.317, 24.805], [0.464, 3.239, 19.105], [1.101, 2.124, 17.448], [9.347, 0.264, 23.288], [2.265, 3.77, 17.351], [7.594, 6.921, 22.791], [4.379, 1.874, 17.043], [8.962, 7.198, 16.037], [8.907, 9.611, 17.405], [2.595, 0.987, 16.804], [1.619, 9.8, 14.739], [8.27, 0.829, 16.161], [5.729, 9.972, 18.951], [4.041, 5.586, 19.059], [7.369, 2.896, 16.04], [8.111, 1.853, 13.865], [0.68, 0.718, 19.022], [3.969, 5.755, 15.885], [5.928, 3.111, 20.855], [3.892, 0.683, 19.132], [4.124, 7.224, 20.56], [0.455, 3.51, 13.735], [6.142, 2.993, 13.94]]}, "structure_after_r2SCAN": {"cell_angstrom": [10.5, 10.5, 30.0], "elements": "O O Si Si Si Si O Si O O O Si O O O O O O O O Si Si Si Si O O O O O O O Si O O O O O O Si O Si O O O Si Si Si Si O O Si Si Si O O O Si O O O O O O Si Si Si O O O O O O Hf O O O Hf O Hf O O Hf Hf O Hf O O O O Hf O Hf Hf O O O O O O O O O O O O O O O O Hf O O Hf Hf O Hf O O O O Hf Hf Hf O Hf Hf Hf Hf O O O O O O Hf O O O O Hf Hf O O Hf Cs O O Cs Gd Gd O O O O Cs O O Gd Cs Gd", "tags": "0100001111100111010100100100001000100110110110111110111110110001001100001121112222212221222111221122212121111112122221121212122112112221121121211111111111111111", "positions_angstrom": [[1.488, 1.186, 6.982], [3.92, 1.479, 10.038], [5.208, 3.607, 6.326], [2.001, 6.512, 8.547], [0.108, 1.765, 7.676], [2.524, 10.424, 6.756], [7.813, 10.21, 12.919], [7.059, 8.931, 12.338], [3.417, 3.242, 11.827], [3.678, 0.41, 12.386], [5.719, 2.043, 12.152], [10.142, 4.735, 7.976], [2.964, 9.984, 8.275], [9.375, 8.263, 10.365], [4.421, 9.486, 10.295], [7.094, 5.964, 16.966], [0.076, 7.246, 5.182], [8.817, 5.646, 11.288], [6.92, 10.474, 6.194], [5.46, 8.848, 12.736], [5.449, 0.636, 6.528], [6.545, 5.991, 6.467], [4.087, 4.76, 11.657], [3.738, 6.014, 6.191], [5.057, 3.62, 7.942], [6.779, 4.146, 10.076], [7.717, 6.801, 5.711], [5.443, 2.107, 5.849], [2.614, 6.814, 5.358], [1.752, 9.341, 5.824], [2.106, 7.2, 9.982], [5.653, 4.68, 9.005], [9.348, 0.839, 7.167], [1.266, 7.563, 7.55], [6.961, 8.972, 10.729], [9.539, 5.99, 7.155], [3.376, 6.123, 7.776], [2.868, 8.379, 12.204], [8.33, 4.344, 10.419], [9.103, 8.836, 6.297], [4.121, 9.411, 11.893], [0.13, 1.755, 9.344], [10.342, 3.314, 7.196], [8.164, 7.698, 12.651], [9.048, 0.726, 13.36], [9.23, 7.217, 6.111], [4.242, 1.819, 11.629], [8.4, 4.986, 16.893], [4.448, 5.056, 10.057], [9.018, 4.453, 9.015], [9.635, 1.577, 10.652], [4.172, 0.146, 9.153], [2.032, 7.107, 11.591], [9.794, 10.651, 14.635], [8.951, 3.004, 11.076], [0.426, 7.08, 12.079], [9.332, 7.175, 11.593], [7.96, 9.428, 8.391], [10.141, 1.014, 12.097], [8.577, 0.459, 10.215], [6.523, 4.466, 5.9], [3.907, 4.44, 5.763], [3.986, 0.092, 6.008], [8.273, 9.413, 9.926], [1.427, 7.761, 5.934], [8.323, 10.082, 6.965], [5.332, 5.027, 12.605], [2.768, 5.734, 12.035], [5.176, 6.732, 6.0], [1.083, 5.178, 8.587], [6.45, 5.825, 8.118], [5.37, 0.556, 8.148], [8.432, 3.167, 20.393], [4.996, 3.59, 15.16], [8.439, 5.644, 22.693], [8.654, 1.922, 18.857], [10.253, 11.014, 19.078], [10.287, 7.006, 20.823], [8.44, 9.425, 24.072], [1.445, 8.179, 22.491], [4.94, 5.65, 22.703], [6.69, 6.761, 22.976], [4.938, 9.428, 24.078], [7.041, 9.468, 19.972], [6.69, 1.517, 22.985], [1.44, 5.649, 22.702], [10.189, 2.879, 24.465], [6.692, 1.835, 20.796], [3.189, 2.884, 24.472], [4.939, 4.18, 24.096], [6.69, 2.881, 24.462], [1.457, 8.407, 20.315], [10.197, 5.809, 19.071], [3.285, 4.289, 20.348], [3.19, 10.576, 24.509], [3.19, 5.329, 24.515], [10.856, 2.671, 16.063], [1.424, 7.007, 18.753], [10.186, 5.325, 24.514], [1.442, 10.903, 22.692], [4.932, 2.931, 22.509], [6.741, 6.985, 20.82], [3.188, 8.134, 24.456], [1.477, 9.88, 18.683], [8.438, 2.927, 22.507], [10.091, 4.346, 20.554], [10.064, 9.502, 20.351], [8.404, 4.464, 18.523], [9.885, 5.673, 16.953], [3.08, 5.756, 18.996], [4.664, 9.898, 18.532], [4.928, 8.179, 22.492], [8.446, 8.248, 20.465], [1.442, 9.426, 24.077], [6.692, 10.572, 24.504], [3.19, 1.522, 22.99], [8.44, 10.899, 22.686], [6.506, 1.726, 16.712], [8.505, 7.021, 18.915], [4.938, 10.904, 22.692], [3.154, 11.0, 19.188], [1.44, 4.18, 24.097], [5.074, 3.206, 20.408], [10.191, 8.129, 24.444], [1.392, 3.175, 20.49], [10.19, 6.76, 22.976], [3.189, 6.766, 22.981], [6.677, 5.795, 19.041], [3.05, 9.63, 20.637], [6.693, 5.326, 24.515], [5.482, 4.192, 18.521], [3.072, 1.806, 20.864], [6.688, 8.132, 24.443], [1.441, 2.931, 22.51], [8.44, 4.178, 24.093], [3.033, 6.992, 20.75], [10.268, 1.786, 20.864], [10.188, 10.57, 24.502], [1.285, 4.462, 18.817], [1.757, 3.19, 17.247], [10.191, 1.516, 22.985], [3.21, 4.62, 17.177], [8.438, 8.173, 22.488], [4.916, 2.946, 16.992], [8.835, 8.206, 15.915], [9.168, 10.427, 17.541], [3.189, 1.857, 16.888], [2.035, 10.222, 15.358], [8.808, 1.749, 16.168], [6.647, 11.173, 18.724], [4.856, 6.733, 18.735], [8.185, 3.956, 15.682], [8.349, 2.098, 13.812], [1.371, 1.928, 18.829], [4.662, 6.528, 15.369], [6.783, 4.386, 20.592], [4.746, 1.902, 18.938], [4.951, 8.448, 20.234], [0.448, 3.976, 13.528], [6.478, 3.412, 13.738]]}, "run_times": ["melt and quench of 2 cells with the learned potential PET-MAD, 64 runs (160 atoms): 2,176 to 5,678 s each on 4 vCPUs (AMD EPYC, Intel Xeon).", "r²SCAN relaxation in VASP, 126 runs (160 atoms): 1,190 to 7,216 s each on 16 vCPUs (AMD EPYC, Intel Xeon).", "HSE06 single point in VASP, 4 runs (160 atoms): 1,273 to 1,780 s each on 16 vCPUs (AMD EPYC, Intel Xeon)."]}